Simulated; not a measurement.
{"formula": "YZnGa", "space_group": "P-6m2", "property": "orbital make-up of the electronic states", "method": {"name": "r²SCAN, with Löwdin's projections of the states", "program": "our DFT code", "known_error": "In our tests on 61 crystals, our DFT code and VASP agreed within 0.05 eV on a centre and 1 point on a share nine times in ten, but another choice of orbitals often changes a share by 10 to 60% of itself, and typically moves a centre by 0.1 eV, or by 0.3 for an early metal's d and 0.7 for a metal's p."}, "notes": ["Our DFT code projects the states on free atoms' orbitals, made orthogonal by Löwdin's method, and our own script averages over energy, so counts and shares are approximate.", "A shell's centre is the mean energy of the middle 80% of its filled states, over all its element's atoms, and its marks are the means around their 10% and 90% points. Its count includes its share of the bonds, so a formally empty shell has one too.", "In our tests against measurement (in arXiv:1505.05245 and arXiv:2007.11150), r²SCAN put the d states of Zn and Cd 1.6 to 3.2 eV too high.", "Energies are from the Fermi level, and states are counted down to −17 eV. A shell may have gaps between its marks, so its centre is a mean and needn't be a level. Weight in a distant band can pull a mark far out, and the centre too.", "Densities of states are of both spins, and are converged to about 5%, except beside narrow peaks and in dips. Those at the Fermi level are averaged over about 0.1 eV, so beside a steep edge they take in its tail.", "The rest of the states lies in shells that aren't named, such as most elements' outer s, or in no orbital, as between the atoms. Most metals' empty p shells aren't projected on, so their neighbours' counts and shares take in part of that weight.", "The d shell of Y is wide enough to take in part of the neighbours' states, so its weight in the filled states and at the Fermi level can be too high."], "caution": "The crystal's structure or ground state is in some doubt; see the notes after the results.", "structure": {"cell": {"a": 4.348, "c": 3.676}, "sites": [["Y", "1a", 0, 0, 0], ["Zn", "1d", "1/3", "2/3", 0.5], ["Ga", "1f", "2/3", "1/3", 0.5]], "relaxed_in": "r²SCAN", "starting_structure": "a calculated one from the Alexandria database"}, "values": {"filled_shells": {"Y 4d": {"electrons_per_atom": 2.3, "centre_eV": -2.1, "lower_mark_eV": -6.5, "upper_mark_eV": -0.2}, "Zn 3d": {"electrons_per_atom": 9.9, "centre_eV": -7.47, "lower_mark_eV": -7.8, "upper_mark_eV": -7.2}, "Ga 4s": {"electrons_per_atom": 1.3, "centre_eV": -6.71, "lower_mark_eV": -8.5, "upper_mark_eV": -3.1}, "Ga 4p": {"electrons_per_atom": 2.9, "centre_eV": -2.32, "lower_mark_eV": -5.8, "upper_mark_eV": -0.7}}, "states_at_the_fermi_level_per_eV_per_atom": 0.56, "mean_states_per_eV_per_atom_in_ranges_from_the_fermi_level": {"−1.5 to 0 eV": 0.54, "−0.3 to 0 eV": 0.54, "0 to 0.3 eV": 0.53, "0 to 1.5 eV": 0.42}, "shares_at_the_fermi_level_percent": {"Y 4d": 69, "Ga 4p": 17, "Zn 3d": 1, "the rest": 12}, "states_at_the_fermi_level_per_eV_per_atom_of_its_element": {"Y 4d": 1.16, "Zn 3d": 0.02, "Ga 4s": 0.008, "Ga 4p": 0.3}}, "ground_state": {"method": "r²SCAN", "program": "our DFT code", "energy_above_hull_meV_per_atom": 39, "magnetic_order": "none"}, "notes_on_the_results": {"notes": ["Within 1.5 eV of the Fermi level the density of states, per eV and atom and averaged over about 0.1 eV, is highest (0.62) at −0.95 eV. It stays above half of that from −2.43 to +1.43 eV, which reaches beyond those 1.5 eV. Within 1.5 eV of the Fermi level it is lowest (0.24) at the upper end of that range.", "The remaining notes are on the crystal's structure and ground state.", "The crystal lies 39 meV per atom above another structure of this formula, one built by analogy with a form of ErZnGa, in space group P6_3mc.", "Another structure of this formula, one from the Materials Project in space group P6_3/mmc, lies 14 meV per atom below the crystal."]}, "run_times": {"this_property": ["Our DFT code, r²SCAN single point with density of states (3 atoms, 10×10×10 k-mesh, 5,202-point k-mesh for the density of states): 30 s on 4 vCPUs (Intel Xeon)."]}}